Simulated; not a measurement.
{"formula": "Ba2YTaO6", "space_group": "C2/m", "property": "relaxed structure and formation energy", "method": {"name": "r²SCAN", "program": "dft", "known_error": "On oxides and halides in our tests, it missed measured formation enthalpies by 0.07 eV per atom and volumes by 1% on average. Its competing phases and elements may have used any of our builds. Put on one zero, their energies agreed within 0.13 meV per atom in nine of ten, but about one magnetic run in fifty ended in another state."}, "notes": ["A learned potential took the relaxation's first steps, and DFT finished it. No distortion of lower symmetry was looked for, except any that an order of spins or orbitals brings, so the crystal may be unstable against one.", "The values with spin–orbit coupling rest on a further run, with no atom moved. All the others leave it out.", "The hull is built from a list of measured and predicted phases of these elements, in the same method. Most of those were relaxed by a learned potential and then loosely by DFT, which in a few left the potential's cell as it was.", "In our tests the cohesive energies of 22 transition metals missed by 0.4 eV per atom on average, and a compound carries its elements' errors in proportion.", "A label such as O1 counts that element's sites, in the structure's order.", "The formation energy is relative to bcc Ba, hcp Y (ferromagnetic in r²SCAN, unlike the real metal; the moments lower that metal by about 40 meV per Y atom), bcc Ta and O₂ molecules.", "In a wide-gap oxide of Ti, V, Nb, Ta, Mo or W, the gap in r²SCAN is typically 0 to 15% below the measured edge of absorption, by our tests."], "values": {"formation_energy_eV_per_atom": -3.477, "energy_above_hull_meV_per_atom": 0, "cohesive_energy_eV_per_atom": 6.8, "band_gap_eV": 4.09, "gap_is_direct": true, "least_direct_gap_eV": 4.09, "density_g_per_cm3": 7.05, "volume_Å3_per_atom": 15.09, "magnetic_order": "none", "formation_energy_with_spin_orbit_eV_per_atom": -3.476, "band_gap_with_spin_orbit_eV": 4.03, "least_direct_gap_with_spin_orbit_eV": 4.03, "dimensions_of_bonding": 3, "is_polar": false, "nearest_neighbours_Å": {"Ta–O": 2.0, "Y–O": 2.24, "Ba–O": 2.79}, "neighbours": {"Ba": "12 O at 2.79 to 3.20 Å [BaO₁₂ cuboctahedron]", "Y": "6 O at 2.24 Å [YO₆ octahedron]", "Ta": "6 O at 2.00 Å [TaO₆ octahedron]", "O1": "1 Ta at 2.00 Å, 1 Y at 2.24 Å and 4 Ba (1 at 2.79, 2 at 3.00 and 1 at 3.20 Å)", "O2": "1 Ta at 2.00 Å, 1 Y at 2.24 Å and 4 Ba at 2.88 to 3.11 Å"}, "shortest_distances_of_other_pairs_Å": {"Ba–Ta": 3.66, "Ba–Y": 3.66}, "lowest_mixture_of_other_formulas": [{"formula": "Ba4Ta2O9", "space_group": "P6_3/m", "share_of_atoms": 0.75, "formation_energy_eV_per_atom": -3.232, "structure_is_from": "the Materials Project"}, {"formula": "Y2O3", "space_group": "Ia-3", "share_of_atoms": 0.25, "formation_energy_eV_per_atom": -3.871, "structure_is_from": "the Materials Project"}], "energy_above_that_mixture_meV_per_atom": -85}, "measured": ["Measured on Ba2YTaO6 (Fm-3m): band gap 4.6 eV (powder, diffuse reflectance)."], "structure": {"cell": {"a": 10.344, "b": 5.973, "c": 5.989, "beta": 125.33}, "sites": [["Ba", "4i", 0.2498, 0, 0.7489], ["Y", "2a", 0, 0, 0], ["Ta", "2d", 0, 0.5, 0.5], ["O", "4i", 0.2647, 0, 0.2299], ["O", "8j", 0.0178, 0.2641, 0.2829]], "relaxed_in": "r²SCAN", "before_relaxation": {"source": "a guess, made by putting other elements into another crystal's structure, and relaxing or resizing it with learned potentials", "space_group": "C2/m", "cell": {"a": 10.334, "b": 5.968, "c": 5.995, "beta": 125.3}, "sites": [["Ba", "4i", 0.2497, 0, 0.7491], ["Y", "2a", 0, 0, 0], ["Ta", "2d", 0, 0.5, 0.5], ["O", "4i", 0.2646, 0, 0.2337], ["O", "8j", 0.0159, 0.2639, 0.2809]]}}, "notes_on_the_results": {"notes": ["Through its 12 O, Ba shares faces with 6 Ba, 4 Y and 4 Ta, and corners with 12 Ba. Through its 6 O, Y shares faces with 8 Ba, and corners with 6 Ta. Through its 6 O, Ta shares faces with 8 Ba, and corners with 6 Y.", "Another structure of this formula, one from the Materials Project in space group I4/m, is level with the crystal, and has nearly the same volume.", "The relaxed crystal is itself among the listed phases, one built by analogy with a form of Ba₂NdTaO₆.", "No moments survive from a start with parallel spins.", "The band gap is direct, at Γ. The valence bands are as high at a point near k = (0.38, 0, 0), to within 0.01 eV. Here k is in the reciprocal axes of the conventional cell."]}, "run_times": {"relaxation_and_ground_state": ["The learned potential PET-MAD, first guess at the structure, which DFT may not use (10 atoms): 9 s on 4 vCPUs (AMD EPYC).", "r²SCAN single point, 3 runs (10 atoms): from 7 s (48 k-points) to 16 s (294 k-points) on 4 vCPUs (AMD EPYC), summing to 33 s.", "r²SCAN relaxation (10 atoms, 4×4×4 k-mesh, 5 steps): 12 s on 4 vCPUs (AMD EPYC).", "r²SCAN single point with band energies, 2 runs (10 atoms, 4×4×4 k-mesh): 10 s (bands at 38 k-points) and 23 s (bands at 135 k-points) on 4 vCPUs (AMD EPYC).", "r²SCAN+SOC single point with band energies (10 atoms, 48 k-points, bands at 12 k-points): 6 s on 16 vCPUs (AMD EPYC).", "Together these used 7.4 vCPU-minutes."]}}